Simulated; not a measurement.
{"formula": "LaCuHf2N4", "space_group": "Cmcm", "property": "point defect", "of": {"defect": "interstitial H"}, "method": {"name": "HSE06 supercell at one k-point, with the atoms held where r²SCAN left them after a search in PBEsol, and corrected for its size", "program": "VASP 6.6.1, with our DFT code for the band gap and the permittivities, and pydefect 0.10.1 for the correction", "known_error": "Hydrogen's levels were 0.09 eV from measured ones on average in eight semiconductors."}, "notes": ["Only its likeliest places were calculated, so a lower one may have been missed. Only the nearest neighbours are listed, so longer bonds may be left out.", "A shallow level's depth isn't the hybrid's own, since the model takes its mass and permittivity from the study in r²SCAN."], "caution": "Some of these results are doubtful; see the notes after them.", "values": {"host_band_gap_eV": 1.01, "stable_charges": [1, 0], "transition_levels": [{"charges": "+1/0", "above_valence_band_eV": 1.01, "below_conduction_band_eV": 0.0, "kind": "shallow donor"}]}, "structure": {"cell": {"a": 3.302, "b": 10.955, "c": 11.208}, "sites": [["La", "4c", 0, 0.1028, 0.25], ["Cu", "4c", 0, 0.8375, 0.25], ["Hf", "8f", 0, 0.3657, 0.0556], ["N", "4a", 0, 0, 0], ["N", "4c", 0, 0.4417, 0.25], ["N", "8f", 0, 0.2634, 0.6051]], "relaxed_in": "r²SCAN", "starting_structure": "a calculated one from the Alexandria database"}, "ground_state": {"method": "r²SCAN", "program": "our DFT code", "energy_above_hull_meV_per_atom": 38, "magnetic_order": "none"}, "notes_on_the_results": {"notes": ["Charges from +1 to −1 were calculated, in a supercell of 80 atoms whose images lie 9.9 Å apart. There, at one mean-value k-point, away from Γ, VASP relaxed twelve defect structures with PBEsol, and then, with r²SCAN, the best at each charge that the defect held. A relaxation stops, often at its first step in the second functional, once it is predicted to gain under 4 meV more in the first or 8 meV in the second, and that gain is counted. One that runs out of steps may have up to 50 meV left. The size correction (after Kumagai and Oba) uses a static permittivity of 37 to 90 by axis, from our DFT code's perturbation theory with r²SCAN. That functional gives this crystal a direct gap of only 0.50 eV, so the permittivity is a rough one, from a coarse k-mesh that avoids the points of high symmetry.", "VASP then ran HSE06 on two of the defect's structures and on the perfect cell, with the atoms held. Those are the states that were stable in r²SCAN or might become so, and the hybrid hasn't tested any other charge. The valence-band top is the perfect cell's highest level, moved by r²SCAN's step from its k-point to the true top, and the gap of 1.0 eV is HSE06's by our DFT code. These values leave out spin–orbit coupling, which hardly changes the ground state's gap.", "As the Fermi level rises through the gap, the defect's charge goes from +1 to 0. (+1/0) is shallow: no deeper state of its electron was found, and a hydrogen-like model with a calculated band mass of 0.78 free-electron masses binds it by under 0.01 eV. No negative state was found to be stable in the gap.", "Counting from the valence-band top, the study from r²SCAN's energies, in the same gap, has (+1/0) shallow, under 0.01 eV from the conduction-band bottom by a hydrogen-like model.", "At a charge of +1, it has 1 N at 1.03 Å.", "In HSE06 some of the charge is in a band at a charge of 0, so that state is left out.", "These further numbers aren't settled. A state at a charge of 0 isn't counted, since some of the charge is in a band. If it is counted, then by HSE06's own states, at +1 and 0, (+1/0) lies 0.21 eV inside the conduction band. The energy of so spread an electron depends on the cell. At its one k-point, the perfect crystal's lowest empty level lies 0.38 eV above the conduction-band bottom, and the electron gains up to 0.13 eV by exchange with itself.", "The remaining notes are on the crystal's structure and ground state.", "In r²SCAN, a gap as narrow as this crystal's is often half the real one, or less."]}, "run_times": {"this_property": ["Our DFT code, r²SCAN single point (16 atoms, 48 k-points): 12 s on 4 vCPUs (AMD EPYC).", "Our DFT code, HSE06 single point with band energies (16 atoms, 96 k-points, bands at 2 k-points): 3.9 min on 16 vCPUs (AMD EPYC).", "Our DFT code, r²SCAN single point with band energies (16 atoms, 96 k-points, bands at 4 k-points): 17 s on 4 vCPUs (AMD EPYC).", "Our DFT code, r²SCAN DFPT permittivity and Born charges with their ground state (16 atoms, 40 k-points): 3.6 min on 16 vCPUs (AMD EPYC).", "Our DFT code, r²SCAN DFPT Γ-point phonons with their ground state (16 atoms, 40 k-points): 23 min on 16 vCPUs (AMD EPYC).", "pydefect, finite-size charge corrections, 13 runs: 2 to 4 s each on 4 vCPUs, summing to 34 s.", "Its runs, timed or not, include those on the perfect crystal, and the semilocal search for the defect's structures."]}}